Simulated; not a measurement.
{"formula": "BaYbCu2P2", "space_group": "P-3m1", "property": "magnetic ground state among collinear orders", "method": {"name": "r²SCAN", "program": "dft", "known_error": "On compounds of Ce, Yb and the actinides in our tests, it told rightly whether a magnet has a net moment or is an antiferromagnet in 29 of 41, and gave moments to 30 of 43 that have no magnetic order. Its competing phases and elements may have used any of our builds. Put on one zero, their energies agreed within 0.13 meV per atom in nine of ten, but about one magnetic run in fifty ended in another state."}, "notes": ["The moments are spins alone, and a site's is that within a sphere whose radius is about 0.4 of its atom's shortest bond.", "The values with spin–orbit coupling rest on a further run, with no atom moved and the spins started along c. All the others leave it out.", "r²SCAN binds trivalent Yb too weakly, by about 0.6 eV for each Yb atom beyond its usual error, and divalent YbCl₂ by 0.4, in our tests against measurement."], "caution": "Some of these results are doubtful; see the notes after them.", "values": {"magnetic_order": "antiferromagnetic", "kind_of_order_is_decided_in_this_method": false, "net_moment_μB_per_formula_unit": 0.0, "site_moments_μB": {"Yb": [0.22, -0.22]}, "with_spin_orbit": {"sizes_of_spin_moments_μB": {"Yb": 0.14}}, "without_it_on_the_same_k_points": {"sizes_of_spin_moments_μB": {"Yb": 0.2}}, "list_of_orders": [{"order": "the ground state's order (spins opposed in 2/3 of the Yb–Yb pairs at 4.06 Å and all at 8.51 Å)", "energy_meV_per_magnetic_atom": -4.2}, {"order": "spins opposed in 2/3 of the Yb–Yb pairs at 4.06 Å and none at 8.51 Å", "energy_meV_per_magnetic_atom": -4.2}, {"order": "spins opposed in none of the Yb–Yb pairs at 4.06 Å and all at 8.51 Å", "energy_meV_per_magnetic_atom": -1.6}, {"order": "parallel spins", "energy_meV_per_magnetic_atom": 0}]}, "structure": {"cell": {"a": 4.057, "c": 8.509}, "sites": [["Ba", "1a", 0, 0, 0], ["Yb", "1b", 0, 0, 0.5], ["Cu", "2d", "1/3", "2/3", 0.2811], ["P", "2d", "1/3", "2/3", 0.7174]], "relaxed_in": "r²SCAN", "starting_structure": "a calculated one from the Open Quantum Materials Database"}, "ground_state": {"method": "r²SCAN", "program": "dft", "energy_above_hull_meV_per_atom": 0}, "notes_on_the_results": {"notes": ["By their coarse meshes of k-points, the list's energies can be several meV off.", "The magnetic order is undecided, since the lowest states are too close to rank with confidence. The values are for one of them. Spins are opposed in 2/3 of the Yb–Yb pairs at 4.06 Å. The spins form alternating (011) layers, 3.2 Å apart. DFT often gives a metal weak moments that the real one lacks, so this one's may not be real.", "This is the lowest state found from five collinear starts. The list's distances and energies, per Yb, are from rougher runs with fewer k-points, on the structure relaxed from parallel spins. With the full k-points, and relaxed only where that promised a gain, this state lies 2.5 meV per Yb below parallel spins. Relaxing this order promised next to no gain, so its structure is the one to which the parallel start relaxed. The list leaves out the state without moments, which lies at +0.2.", "r²SCAN puts ytterbium's filled 4f states too high, which often closes a gap. In that functional the crystal's electrons nearly fill whole bands, so the real one may well be a semiconductor.", "Spin–orbit coupling takes the ground state's density of states at the Fermi level from 0.70 to 1.72 per eV per atom. So large a change may come from a sharp peak, and is then unreliable.", "Its moment on Yb probably comes from its 4f states lying too high, since divalent Yb has none."]}}